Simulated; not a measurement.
{"formula": "Pd7ZnP2Te2", "space_group": "I4/mmm", "property": "orbital make-up of the electronic states", "method": {"name": "r²SCAN, with Löwdin's projections of the states", "program": "our DFT code", "known_error": "In our tests on 61 crystals, our DFT code and VASP agreed within 0.05 eV on a centre and 1 point on a share nine times in ten, but another choice of orbitals often changes a share by 10 to 60% of itself, and typically moves a centre by 0.1 eV, or by 0.3 for an early metal's d and 0.7 for a metal's p."}, "notes": ["Our DFT code projects the states on free atoms' orbitals, made orthogonal by Löwdin's method, and our own script averages over energy, so counts and shares are approximate.", "A shell's centre is the mean energy of the middle 80% of its filled states, over all its element's atoms, and its marks are the means around their 10% and 90% points. Its count includes its share of the bonds, so a formally empty shell has one too.", "In our tests against measurement (in arXiv:1505.05245 and arXiv:2007.11150), r²SCAN put the d states of Zn and Cd 1.6 to 3.2 eV too high.", "Energies are from the Fermi level, and states are counted down to −12 eV, or −17 for Zn 3d, P 3p, Te 5s and Te 5p. A shell may have gaps between its marks, so its centre is a mean and needn't be a level. Weight in a distant band can pull a mark far out, and the centre too.", "Densities of states are of both spins, and are converged to about 5%, except beside narrow peaks and in dips. Those at the Fermi level are averaged over about 0.1 eV, so beside a steep edge they take in its tail.", "The rest of the states lies in shells that aren't named, such as most elements' outer s, or in no orbital, as between the atoms. Most metals' empty p shells aren't projected on, so their neighbours' counts and shares take in part of that weight.", "These states are calculated without spin–orbit coupling, which would split Te 5p."], "values": {"filled_shells": {"Pd 4d": {"electrons_per_atom": 9.3, "centre_eV": -3.25, "lower_mark_eV": -5.5, "upper_mark_eV": -1.4}, "Zn 3d": {"electrons_per_atom": 10.0, "centre_eV": -6.89, "lower_mark_eV": -7.0, "upper_mark_eV": -6.3}, "P 3p": {"electrons_per_atom": 3.4, "centre_eV": -4.13, "lower_mark_eV": -6.2, "upper_mark_eV": -0.7}, "Te 5s": {"electrons_per_atom": 1.8, "centre_eV": -11.54, "lower_mark_eV": -12.6, "upper_mark_eV": -6.0}, "Te 5p": {"electrons_per_atom": 4.1, "centre_eV": -3.37, "lower_mark_eV": -5.7, "upper_mark_eV": -0.6}}, "states_at_the_fermi_level_per_eV_per_atom": 0.39, "mean_states_per_eV_per_atom_in_ranges_from_the_fermi_level": {"−1.5 to 0 eV": 0.67, "−0.3 to 0 eV": 0.5, "0 to 0.3 eV": 0.36, "0 to 1.5 eV": 0.39}, "shares_at_the_fermi_level_percent": {"Pd 4d": 33, "Te 5p": 25, "P 3p": 20, "Te 5s": 1, "the rest": 21}, "states_at_the_fermi_level_per_eV_per_atom_of_its_element": {"Pd 4d": 0.22, "Zn 3d": 0.011, "P 3p": 0.48, "Te 5s": 0.029, "Te 5p": 0.58}}, "structure": {"cell": {"a": 3.917, "c": 28.248}, "sites": [["Pd", "2a", 0, 0, 0], ["Pd", "4e", 0, 0, 0.1967], ["Pd", "8g", 0, 0.5, 0.0703], ["Zn", "2b", 0, 0, 0.5], ["P", "4e", 0, 0, 0.1149], ["Te", "4e", 0, 0, 0.2933]], "relaxed_in": "r²SCAN", "starting_structure": "a calculated one from the Alexandria database"}, "ground_state": {"method": "r²SCAN", "program": "our DFT code", "energy_above_hull_meV_per_atom": 79, "magnetic_order": "none"}, "notes_on_the_results": {"notes": ["Within 1.5 eV of the Fermi level the density of states, per eV and atom and averaged over about 0.1 eV, is highest (1.08) at the lower end of that range. Within 1.5 eV of the Fermi level it is lowest (0.29) at +0.65 eV."]}, "run_times": {"this_property": ["Our DFT code, r²SCAN single point with density of states (12 atoms, 9×9×9 k-mesh, 17×17×17 k-mesh for the density of states): 2.1 min on 16 vCPUs (Intel Xeon)."]}}